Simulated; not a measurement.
{"formula": "Fe2CoCuN", "space_group": "P4/mmm", "property": "electric field gradients and quadrupole couplings", "method": {"name": "r²SCAN", "program": "dft", "known_error": "In our tests on 74 crystals, none a known magnet or with a U, 83 quadrupole couplings lay typically 10% from the measured ones, but small ones can be far off, and in four salts with nearly degenerate d orbitals Fe's Mössbauer splittings were mostly 1.6 to 3 times too large."}, "notes": ["The gradients are for atoms at rest. Vzz is the tensor's principal value of largest size. A coupling is the size of eQVzz/h, for the isotope's tabulated quadrupole moment Q (Stone, IAEA, INDC(NDS)-0833, 2021).", "The gradients are those of the magnetic state, whose order, uneven filling of the orbitals or slight distortion can give a site a gradient or an asymmetry that the structure's symmetry forbids. Where it makes a site's atoms differ, the largest is given. An NQR line leaves out the hyperfine field of that order, which would split it.", "The remaining notes are on the crystal's structure and ground state.", "r²SCAN can give a metal moments that are too large, or that the real one lacks, and can choose the wrong order."], "caution": "Some of these results are doubtful; see the notes after them.", "structure": {"cell": {"a": 3.778, "c": 3.751}, "sites": [["Fe", "2e", 0, 0.5, 0.5], ["Co", "1a", 0, 0, 0], ["Cu", "1c", 0.5, 0.5, 0], ["N", "1b", 0, 0, 0.5]], "relaxed_in": "r²SCAN", "starting_structure": "a calculated one from the Alexandria database"}, "values": {"sites": {"Fe": {"Vzz_1e21_V_per_m2": -7.09, "asymmetry": 0.76}, "Co": {"Vzz_1e21_V_per_m2": -4.23, "asymmetry": 0.0, "isotope": "59Co", "quadrupole_coupling_size_MHz": 42.9, "highest_NQR_line_MHz": 9.2}, "Cu": {"Vzz_1e21_V_per_m2": -1.4, "asymmetry": 0.0, "Vzz_axis": "along c", "isotope": "63Cu", "quadrupole_coupling_size_MHz": 7.47, "highest_NQR_line_MHz": 3.74}, "N": {"Vzz_1e21_V_per_m2": 0.32, "asymmetry": 0.0, "isotope": "14N", "quadrupole_coupling_size_MHz": 0.159, "highest_NQR_line_MHz": 0.119}}}, "ground_state": {"method": "r²SCAN", "program": "dft", "energy_above_hull_meV_per_atom": 158, "magnetic_order": "ferromagnetic"}, "notes_on_the_results": {"notes": ["By Löwdin's projections, Cu's d orbitals hold 9.75 electrons, and dxy + dx²−y² − (dxz + dyz)/2 − dz² is −0.02, with z along the axis of Vzz. These counts move charge from anions to cations, so they compare only between sites with like neighbours, and to about 0.03 electron. A positive imbalance makes Vzz more positive, but uneven p orbitals, which aren't counted, often outweigh it.", "At Fe, Co and N, a coarser mesh of k-points may change the gradient by up to a quarter, or by 0.04 × 10²¹ V/m² where it is small."]}, "run_times": {"this_property": ["r²SCAN single point with electric field gradients, 2 runs (5 atoms, spin-polarised): 2.6 min (3,528 k-points) and 3.7 min (7,168 k-points) on 16 vCPUs.", "r²SCAN single point with electric field gradients, with its SCF unconverged, 2 runs (5 atoms, 3,528 k-points, spin-polarised): 5.1 to 7.3 min each on 4 vCPUs (AMD EPYC).", "r²SCAN single point (5 atoms, 1,600 k-points, spin-polarised): 3.8 min on 4 vCPUs (AMD EPYC).", "Together these used 2.8 vCPU-hours."]}}